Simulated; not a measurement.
{"formula": "C4H16N2O10", "space_group": "P-1", "property": "refractive index and optical absorption", "method": {"name": "r²SCAN+rVV10 by independent particles, moved to HSE06's gap, without excitons, local fields, phonons or spin–orbit coupling", "program": "dft", "known_error": "In our tests on three crystals of molecules or rare-gas atoms the refractive index was 6 to 9% too high, partly because their relaxed cells are denser than the measured ones."}, "notes": ["Local fields, which are strong in a molecule or a molecular ion, would lower the index most along its bonds, and can halve the birefringence, though they hardly changed a carbonate's.", "The onsets rest on HSE06's gap, which is too narrow in such crystals, and leave out excitons, which lower a real edge and so take back much of that error, or reverse it. In our two tests, that gap lay 0.3 and 0.4 eV above the measured edge of absorption.", "Coordinates of k are in the reciprocal axes of the conventional cell.", "The remaining notes are on the crystal's structure and ground state.", "In a crystal of molecules, the gap in r²SCAN+rVV10 was typically 35 to 45% narrower than by G₀W₀ in our tests."], "values": {"refractive_index_at_long_wavelengths": 1.56, "electronic_permittivity": 2.42, "refractive_index_at_589_nm": 1.57, "refractive_index_at_589_nm_by_polarisation": {"at 24° from a": 1.5, "at 15° from b": 1.55, "at 42° from c": 1.64}, "birefringence_at_long_wavelengths": 0.131, "birefringence_at_589_nm": 0.137, "abbe_number": 72, "onset_of_direct_absorption_at_1_per_μm_eV": 6.45, "onset_above_band_gap_eV": 0.14, "onset_of_direct_absorption_at_10_per_μm_eV": 7.61, "direct_absorption_at_589_nm_per_μm": 0, "efficiency_of_an_ideal_solar_cell_0.5_μm_thick_by_direct_absorption_percent": 0.0}, "structure": {"cell": {"a": 7.041, "b": 7.936, "c": 9.473, "alpha": 79.72, "beta": 73.2, "gamma": 88.38}, "sites": [["C", "2i", 0.1015, 0.2135, 0.1264], ["C", "2i", 0.1732, 0.0414, 0.0869], ["C", "2i", 0.3077, 0.7295, 0.4501], ["C", "2i", 0.3648, 0.5619, 0.3956], ["H", "2i", 0.0489, 0.7671, 0.8836], ["H", "2i", 0.1042, 0.699, 0.1998], ["H", "2i", 0.0955, 0.2156, 0.2422], ["H", "2i", 0.0935, 0.0591, 0.6832], ["H", "2i", 0.1922, 0.4425, 0.6599], ["H", "2i", 0.1508, 0.751, 0.4602], ["H", "2i", 0.2036, 0.4634, 0.0768], ["H", "2i", 0.2307, 0.2471, 0.4588], ["H", "2i", 0.2108, 0.3805, 0.9228], ["H", "2i", 0.3287, 0.7256, 0.5601], ["H", "2i", 0.3479, 0.8393, 0.956], ["H", "2i", 0.3808, 0.3266, 0.0147], ["H", "2i", 0.3505, 0.988, 0.3547], ["H", "2i", 0.4386, 0.1089, 0.6356], ["H", "2i", 0.4588, 0.8543, 0.2363], ["H", "2i", 0.5017, 0.6324, 0.7629], ["O", "2i", 0.0847, 0.5729, 0.2306], ["O", "2i", 0.098, 0.9116, 0.1852], ["O", "2i", 0.1196, 0.4497, 0.7668], ["O", "2i", 0.1755, 0.1295, 0.4681], ["O", "2i", 0.2194, 0.0442, 0.6032], ["O", "2i", 0.2978, 0.4271, 0.4898], ["O", "2i", 0.2984, 0.0365, 0.9639], ["O", "2i", 0.384, 0.7183, 0.9425], ["O", "2i", 0.47, 0.566, 0.2639], ["O", "2i", 0.4913, 0.7526, 0.7829], ["N", "2i", 0.2328, 0.3552, 0.0278], ["N", "2i", 0.426, 0.8751, 0.3443]], "relaxed_in": "r²SCAN+rVV10", "starting_structure": "a measured one from the Crystallography Open Database"}, "ground_state": {"method": "r²SCAN+rVV10", "program": "dft", "energy_above_hull_meV_per_atom": 358, "magnetic_order": "none"}, "notes_on_the_results": {"notes": ["Every transition is moved up by 1.65 eV, which makes the least direct gap 6.32 eV, as in HSE06. That is also its band gap, to within 0.02 eV.", "The transition across r²SCAN+rVV10's least direct gap, at the zone-boundary point k = (0.5, 0, 0), is weak: its Kane energy 2|p|²/m is 0.02 eV, as a mean over polarisations. That is summed over the 2 transitions within about 0.03 eV of the lowest. The first transition at that point whose mean Kane energy is 1 eV or more lies 2.53 eV higher.", "Some polarisation reaches 1 per μm at 6.40 eV, and at 7.09 eV all of them do, a spread of 0.69 eV. The first polarisation lies at 53° from c and the last at 13° from b, 60° apart. In between, the strongest absorption falls back to 1.7 per μm, at 7.00 eV.", "Up to 13 eV, the mean ε₂, smoothed by 0.1 eV, has peaks of 1.8 at 8.6 eV, 1.7 at 10.7 eV and 1.9 at 11.3 eV.", "The remaining notes are on the crystal's structure and ground state.", "Its volume ends 6% smaller than in the measured structure from which it began. The calculation leaves out thermal and zero-point expansion."]}, "run_times": {"this_property": ["HSE06 single point with band energies (64 atoms, 12 k-points, bands at 8 k-points): 39 s on 16 vCPUs (Intel Xeon).", "r²SCAN+rVV10 single point with independent-particle optics (64 atoms, 36 k-points, 237 bands, k·p interpolation between the k-points): 1.7 min on 16 vCPUs (Intel Xeon).", "r²SCAN+rVV10 single point with independent-particle optics (64 atoms, 36 k-points, 1 k-point for the optics, 96 empty bands): 21 s on 16 vCPUs (AMD EPYC).", "Together these used 43 vCPU-minutes."]}}